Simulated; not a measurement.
{"formula": "Sn2GeSe3", "space_group": "Immm", "property": "orbital make-up of the electronic states", "method": {"name": "r²SCAN+rVV10, with Löwdin's projections of the states", "program": "our DFT code", "known_error": "In our tests on 61 crystals, our DFT code and VASP agreed within 0.05 eV on a centre and 1 point on a share nine times in ten, but another choice of orbitals often changes a share by 10 to 60% of itself, and typically moves a centre by 0.1 eV, or by 0.3 for an early metal's d and 0.7 for a metal's p."}, "notes": ["Our DFT code projects the states on free atoms' orbitals, made orthogonal by Löwdin's method, and our own script averages over energy, so counts and shares are approximate.", "A shell's centre is the mean energy of the middle 80% of its filled states, over all its element's atoms, and its marks are the means around their 10% and 90% points. Its count includes its share of the bonds, so a formally empty shell has one too.", "Energies are from the Fermi level, and states are counted down to −17 eV. A shell may have gaps between its marks, so its centre is a mean and needn't be a level. Weight in a distant band can pull a mark far out, and the centre too.", "Densities of states are of both spins, and are converged to about 5%, except beside narrow peaks and in dips. Those at the Fermi level are averaged over about 0.1 eV, so beside a steep edge they take in its tail.", "The rest of the states lies in shells that aren't named, such as most elements' outer s, or in no orbital, as between the atoms.", "These states are calculated without spin–orbit coupling, which would split Se 4p and Sn 5p.", "The remaining notes are on the crystal's structure and ground state.", "The ground state's two gaps alone don't show whether spin–orbit coupling has inverted the bands."], "caution": "The crystal's structure or ground state is in some doubt; see the notes after the results.", "structure": {"cell": {"a": 4.129, "b": 5.872, "c": 12.451}, "sites": [["Sn", "4i", 0, 0, 0.332], ["Ge", "2a", 0, 0, 0], ["Se", "2d", 0.5, 0, 0.5], ["Se", "4j", 0.5, 0, 0.1558]], "relaxed_in": "r²SCAN+rVV10", "starting_structure": "a calculated one from the Alexandria database"}, "values": {"filled_shells": {"Sn 5s": {"electrons_per_atom": 1.9, "centre_eV": -6.4, "lower_mark_eV": -9.6, "upper_mark_eV": -1.2}, "Sn 5p": {"electrons_per_atom": 1.8, "centre_eV": null, "lower_mark_eV": null, "upper_mark_eV": -1.7}, "Ge 4s": {"electrons_per_atom": 1.9, "centre_eV": -7.73, "lower_mark_eV": -10.5, "upper_mark_eV": -1.8}, "Ge 4p": {"electrons_per_atom": 1.9, "centre_eV": null, "lower_mark_eV": null, "upper_mark_eV": -1.7}, "Se 4p": {"electrons_per_atom": 4.4, "centre_eV": -3.75, "lower_mark_eV": -7.4, "upper_mark_eV": -1.5}}, "states_at_the_fermi_level_per_eV_per_atom": 0.017, "mean_states_per_eV_per_atom_in_ranges_from_the_fermi_level": {"−1.5 to 0 eV": 0.3, "−0.3 to 0 eV": 0.023, "0 to 0.3 eV": 0.04, "0 to 1.5 eV": 0.4}, "shares_at_the_fermi_level_percent": {"Sn 5p": 30, "Ge 4p": 26, "Se 4p": 19, "Sn 5s": 9, "Ge 4s": 3, "the rest": 14}, "states_at_the_fermi_level_per_eV_per_atom_of_its_element": {"Sn 5s": 0.004, "Sn 5p": 0.015, "Ge 4s": 0.003, "Ge 4p": 0.026, "Se 4p": 0.006}}, "ground_state": {"method": "r²SCAN+rVV10", "program": "our DFT code", "energy_above_hull_meV_per_atom": 67, "magnetic_order": "none"}, "notes_on_the_results": {"notes": ["Part of Sn 5p lies far down, among the s bands, which pull its lower mark down to −13.6 eV, and can pull its centre too, which comes out at −4.96 eV, so neither is given as a value.", "Part of Ge 4p lies far down, among the s bands, which pull its lower mark down to −12.4 eV, and can pull its centre too, which comes out at −4.65 eV, so neither is given as a value.", "Within 1.5 eV of the Fermi level the density of states, per eV and atom and averaged over about 0.1 eV, is highest (0.76) at +1.20 eV. Within 1.5 eV of the Fermi level it is lowest (0.007) at −0.05 eV.", "The remaining notes are on the crystal's structure and ground state.", "The ground state's bands, in r²SCAN+rVV10, touch or overlap only slightly, and that functional can close a real gap."]}, "run_times": {"this_property": ["Our DFT code, r²SCAN+rVV10 single point with density of states (6 atoms, 8×8×8 k-mesh, 17×17×17 k-mesh for the density of states): 27 s on 16 vCPUs (AMD EPYC)."]}}